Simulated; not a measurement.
{"formula": "BaNi2Sc8O15", "space_group": "Cmc2_1", "property": "effective masses", "method": {"name": "r²SCAN+U without spin–orbit coupling or phonons, as the bare bands' conductivity masses, averaged over each edge's carriers at 300 K", "program": "The DFT code and BoltzTraP2 26.3.1"}, "notes": ["A carrier's mass is the harmonic mean over directions.", "The distance to the next band is the least at one k-point, among the states within 0.1 eV of the edge.", "The moments are held in their order, which a real crystal may have lost at 300 K. Another order, even of nearly the same energy, can halve or double a heavy mass.", "Values are capped at 50 mₑ. A heavier mass is only rough, and the interpolation's noise can make it far too light.", "These masses can depend strongly on the U, and with the same U two codes differed by a quarter in one of our tests. Real carriers in such a crystal may hop as small polarons, which are left out.", "Coordinates of k are in the reciprocal axes of the conventional cell.", "The remaining notes are on the crystal's structure and ground state.", "In our tests on oxides of divalent Mn or Ni, the gap in r²SCAN with a U was mostly too narrow, by up to 1.8 eV.", "r²SCAN+U can choose the wrong magnetic order, or give one to a crystal that really has none."], "caution": "Some of these results are doubtful; see the notes after them.", "values": {"electron_mass_mₑ": 28, "electron_masses_by_direction_mₑ": {"along c": 18, "along b": 36, "along a": 44}, "electron_density_of_states_mass_mₑ": 16, "effective_density_of_conduction_states_at_300_K_per_cm3": 1.6e+21, "conduction_bottom_at": "near k = (0.25, 0.1, 0)", "distance_to_the_next_conduction_band_of_its_spin_eV": 0.0, "hole_mass_mₑ": 38, "hole_masses_by_direction_mₑ": {"along c": 20, "along a": "over 50", "along b": "over 50"}, "hole_density_of_states_mass_mₑ": 18, "effective_density_of_valence_states_at_300_K_per_cm3": 2e+21, "valence_top_at": "zone-boundary point k = (1, 0, 0)", "distance_to_the_next_valence_band_of_its_spin_eV": 0.0}, "structure": {"cell": {"a": 11.98, "b": 10.741, "c": 9.735}, "sites": [["Ba", "4a", 0, 0.2249, 0.0076], ["Ni", "8b", 0.2442, 0.088, 0.1008], ["Sc", "4a", 0, 0.0645, 0.353], ["Sc", "4a", 0, 0.4386, 0.6262], ["Sc", "8b", 0.13, 0.3319, 0.3429], ["Sc", "8b", 0.1322, 0.1632, 0.637], ["Sc", "8b", 0.2365, 0.4125, 0.8744], ["O", "4a", 0, 0.1003, 0.7518], ["O", "4a", 0, 0.2468, 0.4853], ["O", "4a", 0, 0.395, 0.2236], ["O", "8b", 0.1257, 0.4819, 0.4825], ["O", "8b", 0.1283, 0.015, 0.4917], ["O", "8b", 0.1277, 0.3383, 0.7278], ["O", "8b", 0.1294, 0.1583, 0.2456], ["O", "8b", 0.2457, 0.248, 0.4874], ["O", "8b", 0.247, 0.4318, 0.2384]], "relaxed_in": "r²SCAN+U (U = 2.4 eV on Ni)", "starting_structure": "a calculated one from the Materials Project"}, "ground_state": {"method": "r²SCAN+U", "program": "dft", "energy_above_hull_meV_per_atom": 13, "magnetic_order": "antiferromagnetic", "kind_of_order_is_decided_in_this_method": false}, "notes_on_the_results": {"notes": ["The conduction band comes within 0.02 eV of its bottom at the zone-boundary point k = (1, 0, 0) too.", "Holes, whose edge lies at the zone-boundary point k = (1, 0, 0): 20.1 mₑ along c, 51 along a and 110 along b, with a harmonic mean of 38.1. Their density-of-states mass, with all bands and valleys, is 18.5 mₑ. At the edge's own wavevector, the next band of its spin lies 0.08 eV lower. Among the states within 0.1 eV of the edge, that vertical distance falls to zero.", "The remaining notes are on the crystal's structure and ground state.", "The magnetic order is undecided, since the lowest states are too close to rank with confidence.", "The gap depends on the order: in r²SCAN+U and on the same k-points, another state, with a net moment of 2.0 μB per formula unit, has a gap that is 0.12 eV narrower."], "on_the_method": {"known_error": "We have no test on magnets or on bands as narrow as its electrons' and holes', whose masses depend strongly on the functional and the U, and whose real carriers often hop as small polarons."}}, "run_times": {"this_property": ["r²SCAN+U single point with band energies, 8 runs (52 atoms, 72 k-points, spin-polarised): from 2.4 min (bands at 2 k-points) to 16 min (bands at 160 k-points) on 16 vCPUs, summing to 54 min.", "BoltzTraP2, band interpolation and Boltzmann transport (52 atoms, 26 bands, 217 irreducible k-points): 6 s on 4 vCPUs (AMD EPYC).", "Together these used 14 vCPU-hours."]}}